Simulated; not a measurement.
{"case": "Te in place of Ge or Si at the interface of CoSi₂(001) on Si₀.₅Ge₀.₅(001)", "method": "The results below are calculated by density functional theory, and not measured. Each follows the name of its functional. The learned potential PET-MAD relaxed 243 starting structures. From its lowest, undistorted sites, forms found in other regions and displacements of the best, r²SCAN in our DFT code (PAW, 500 eV, Gaussian smearing of 0.1 eV) relaxed 28 to 0.02 eV/Å on a shifted 3×3 k-mesh, and gave the listed sites' values on 5×5. The slab has a dipole correction. Its two ends are held, at the distance that PET-MAD's relaxation or else the clean cell gave, unless r²SCAN's stress across it was over 0.3 GPa and so reset that. HSE06, also in our DFT code, ran on the whole cell at r²SCAN's structures. Its value is its difference from r²SCAN on 3×3, added to r²SCAN's. Taking that on 2×2 instead moves the energies and shifts that are given by up to 0.13 eV. For 4 of HSE06's sites our DFT code warned that a state with a gap or unpaired electrons might lie lower, which wasn't pursued. Band edges are the bulk crystal's in the same functional, placed in the cell by the potential at its atoms. For the lower density, only each region's lowest site, and any undistorted rival of a distorted one, were relaxed again by r²SCAN in a wider cell, with spin where they had it and values on 3×3. The meshes leave a change of under about 0.03 eV between the densities unresolved. A site has spin only where a moment is given. Nothing has spin–orbit coupling.", "check_against_measurements": "This method failed its check against measurements: r²SCAN missed 14 segregation and partition energies at silicides and germanides by 0.46 eV (root mean square), against 0.28 eV for guessing zero, though nearly all of those rest on one study each and about half weren't at equilibrium. Its shifts at the lowest site missed 22 measured changes in the effective barrier, mostly at unknown densities of dopant, by 0.26 eV, against 0.29 eV for guessing no change, and had the right sign for only 11 of the 15 that were 0.1 eV or more. No measurement tested the segregation energy from the semiconductor's interior, which site is lowest, the barriers themselves, or any value in HSE06 or at the lower density.", "numerical_checks": "In 24 cases at contacts, r²SCAN single points in VASP came within 0.08 eV of our DFT code's for one segregation energy each and any shift, and a finer k-mesh moved those by up to 0.04 eV. A longer search found no lower site for that energy but for a form of Se in Si that only a dense sheet can take. A slab thinner by a fifth moved four dopants' energies at one contact by up to 0.07 eV from the semiconductor's interior and 0.13 eV from the metal's.", "limits": "This is one ordered interface at 0 K, with one dopant atom in each cell. It has no steps, dislocations, vacancies, clusters or second phases, which can dominate a real sample, and nothing tests whether so much of the dopant would dissolve.", "interface": "Calculated figures here are r²SCAN's, unless another method is named. CoSi₂ (fluorite type, space group Fm-3m, with a = 5.32 Å before straining) is laid with its (001) face on Si₀.₅Ge₀.₅(001), and its [1 0 0] direction along the semiconductor's [1 0 0]. The semiconductor has r²SCAN's own lattice, and the contact is strained to fit it, by +4.4% both along that direction and across it. That leaves it under a mean tension of 6.9 GPa, which a relaxed film lacks. That stress lowers a dopant's energy inside the contact by about 0.21 eV for each 5 Å³ that it adds, and does the opposite for one that shrinks the crystal. The SiGe is an ordered stand-in for the random alloy, in which every atom has two Si and two Ge neighbours. The Si₀.₅Ge₀.₅ ends in a plane of 2 Si and 2 Ge. The next plane has 2 Si, and the one over it 8 Si. At the interface, 2 Si lie off the contact's own sites, and are counted with it. The bonds from the semiconductor to the contact, up to 1.2 times the sum of the covalent radii, are 4 Si–Si of 2.29 to 2.39 Å and 4 Ge–Si of 2.34 to 2.42 Å. The slab has 29 Å of the semiconductor under 14 Å of the contact. The contact's far face is held on the strained crystal's sites, and is bare. Hydrogen closes every bond of the semiconductor's far face. The learned potential PET-MAD searched over where each crystal ends and how the two lie, with single atoms of Co and Si added or removed, and r²SCAN relaxed 10 of its lowest structures. The lowest of those was taken. Short anneals with that potential then found no lower arrangement of the same atoms. The search may have missed a lower structure, and kept only abrupt ones, so any mixing or further reaction of the two crystals is left out. The structure wasn't compared with a measured one.", "definitions": "The segregation energy is that of the cell with Te on the lowest site found at the interface, less that with it on the lowest found in one side's interior, both in place of Ge or Si. It is negative where the dopant prefers the interface, which reaches from about 3.9 Å under the boundary to 3.8 Å over it. The boundary is the height at which Si₀.₅Ge₀.₅, below, meets CoSi₂. The energies in sites count from that lowest site at the interface. Every cell is neutral and has one dopant, so in an interior too the dopants form a sheet. Its carriers can pass to the other side, 1 to 2 nm away, so that reference isn't a bulk crystal's at a set Fermi level. The shift is the doped cell's barrier for electrons less the clean cell's, from the electrostatic potential at the deep atoms of each side, so that it includes any band bending in the first 1 to 2 nm. The barrier for holes changes by as much the other way. A barrier lies between the Fermi level and a band edge of bulk Si₀.₅Ge₀.₅, and is negative where the Fermi level is in that band. Te was also tried in place of Co or as an interstitial, with DFT only where the potential put that near the lowest. Sites that replace different atoms are compared at the chemical potentials that the crystals Si, Ge and CoSi₂ set.", "warnings": ["In r²SCAN the fit leaves CoSi₂ under a mean tension of 6.9 GPa, which can move a misfitting dopant's energy there by tenths of an eV from a relaxed film's.", "Some of these results are doubtful; see the notes after them."], "dopant_density_in_1e14_per_cm2": 1.62, "segregation_energy_eV": {"from the interior of Si₀.₅Ge₀.₅": {"r2SCAN": -1.13, "HSE06": -1.19}, "from the interior of CoSi₂": {"r2SCAN": -0.94, "HSE06": -0.63}}, "electron_barrier_shift_eV": {"r2SCAN": -0.09, "HSE06": -0.12}, "lowest_site_at_the_interface": {"relaxed_in": "r2SCAN", "place": "the first atomic layer of CoSi₂", "sort": "in place of Si", "height_over_the_boundary_A": 0.2, "neighbours": "5 Si at 2.65 to 3.11 Å and 1 Ge at 2.83 Å", "replaces_atom": 101}, "partition_energy_eV": {"inside CoSi₂ less inside Si₀.₅Ge₀.₅": {"r2SCAN": null, "HSE06": null}}, "barriers_eV": {"r2SCAN": {"clean": {"for electrons": 0.4, "for holes": 0.2}, "doped": {"for electrons": 0.31, "for holes": 0.29}}, "HSE06": {"clean": {"for electrons": 0.59, "for holes": 0.34}, "doped": {"for electrons": 0.47, "for holes": 0.46}}}, "at_a_lower_density_in_r2SCAN": {"dopant_density_in_1e14_per_cm2": 0.81, "segregation_energy_eV": {"from the interior of Si₀.₅Ge₀.₅": -1.31, "from the interior of CoSi₂": -0.67}, "electron_barrier_shift_eV": -0.03, "neighbours_at_the_interface": "5 Si at 2.67 to 3.16 Å and 1 Ge at 2.84 Å"}, "sites": [{"relaxed_in": "r2SCAN", "place": "the interior of Si₀.₅Ge₀.₅", "sort": "in place of Ge", "height_over_the_boundary_A": -15.7, "neighbours": "1 Si at 2.54 Å and 1 Ge at 2.62 Å", "replaces_atom": 46, "an_atom_beside_it_bonds_to_one_beside_its_copy_in_the_next_cell": true, "largest_move_of_another_atom_A": 0.8, "counts_as_the_interface": false, "energy_eV": {"r2SCAN": 1.17}}, {"relaxed_in": "r2SCAN", "place": "the interior of Si₀.₅Ge₀.₅", "sort": "in place of Si", "height_over_the_boundary_A": -15.7, "neighbours": "1 Si at 2.52 Å and 1 Ge at 2.61 Å", "replaces_atom": 44, "an_atom_beside_it_bonds_to_one_beside_its_copy_in_the_next_cell": true, "largest_move_of_another_atom_A": 0.9, "counts_as_the_interface": false, "energy_eV": {"r2SCAN": 1.13, "HSE06": 1.19}, "raises_the_upper_ends_levels_against_the_lowers_by_eV": {"r2SCAN": -0.15}}, {"relaxed_in": "r2SCAN", "place": "the seventh atomic layer of Si₀.₅Ge₀.₅", "sort": "in place of Si", "height_over_the_boundary_A": -8.8, "neighbours": "1 Si at 2.52 Å and 1 Ge at 2.61 Å", "replaces_atom": 55, "an_atom_beside_it_bonds_to_one_beside_its_copy_in_the_next_cell": true, "largest_move_of_another_atom_A": 0.9, "counts_as_the_interface": false, "energy_eV": {"r2SCAN": 1.13}, "raises_the_upper_ends_levels_against_the_lowers_by_eV": {"r2SCAN": -0.15}}, {"relaxed_in": "r2SCAN", "place": "the third atomic layer of Si₀.₅Ge₀.₅", "sort": "in place of Si", "height_over_the_boundary_A": -3.2, "neighbours": "2 Si at 2.56 to 2.65 Å and 1 Ge at 2.67 Å", "replaces_atom": 79, "largest_move_of_another_atom_A": 0.9, "counts_as_the_interface": true, "energy_eV": {"r2SCAN": 0.85, "HSE06": 0.92}, "electron_barrier_shift_eV": {"r2SCAN": -0.45, "HSE06": -0.63}}, {"relaxed_in": "r2SCAN", "place": "the first atomic layer of Si₀.₅Ge₀.₅", "sort": "in place of Si", "height_over_the_boundary_A": -0.6, "neighbours": "3 Si at 2.56 to 2.79 Å and 1 Ge at 2.71 Å", "replaces_atom": 83, "counts_as_the_interface": true, "energy_eV": {"r2SCAN": 0.3}, "electron_barrier_shift_eV": {"r2SCAN": -0.34}}, {"relaxed_in": "r2SCAN", "place": "the first atomic layer of Si₀.₅Ge₀.₅", "sort": "in place of Ge", "height_over_the_boundary_A": -0.6, "neighbours": "3 Si at 2.57 to 2.74 Å and 1 Ge at 2.74 Å", "replaces_atom": 84, "counts_as_the_interface": true, "energy_eV": {"r2SCAN": 0.22}, "electron_barrier_shift_eV": {"r2SCAN": -0.31}}, {"relaxed_in": "r2SCAN", "place": "the first atomic layer of CoSi₂", "sort": "in place of Si", "height_over_the_boundary_A": 0.2, "neighbours": "5 Si at 2.65 to 3.11 Å and 1 Ge at 2.83 Å", "replaces_atom": 101, "counts_as_the_interface": true, "energy_eV": {"r2SCAN": 0.0, "HSE06": 0.0}, "electron_barrier_shift_eV": {"r2SCAN": -0.09, "HSE06": -0.12}}, {"relaxed_in": "r2SCAN", "place": "the second atomic layer of CoSi₂", "sort": "in place of Si", "height_over_the_boundary_A": 1.6, "neighbours": "2 Co at 2.48 Å and 1 Si at 2.58 Å", "replaces_atom": 86, "moved_off_that_site_A": 0.4, "counts_as_the_interface": true, "energy_eV": {"r2SCAN": 0.37}, "electron_barrier_shift_eV": {"r2SCAN": -0.08}}, {"relaxed_in": "r2SCAN", "place": "the interior of CoSi₂", "sort": "in place of Si", "height_over_the_boundary_A": 9.5, "neighbours": "4 Co at 2.42 Å and 2 Si at 2.70 to 2.72 Å", "replaces_atom": 136, "counts_as_the_interface": false, "energy_eV": {"r2SCAN": 0.94, "HSE06": 0.63}}], "change_in_an_electrons_potential_energy": {"about": "In r²SCAN, with the dopant on that lowest site: the median over the other atoms in slices of 4 Å, against the deep atoms of Si₀.₅Ge₀.₅.", "height_over_the_boundary_A": [-29, -25, -22, -19, -14, -10, -6, -2, 2, 6, 10, 13], "eV": [0.0, 0.0, 0.0, 0.0, 0.0, 0.0, 0.0, -0.03, -0.07, 0.05, 0.1, 0.09]}, "why_null": ["For r²SCAN's partition energy and HSE06's partition energy: a site's form may exist only in a dense sheet, and no wider cell bore it out."], "structures": {"about": "Cartesian positions in Å, both relaxed in r²SCAN. The doped one has the lowest site at the interface, and began from PET-MAD's relaxed structure. Atoms count from 1.", "cell": [[5.5488, 5.5488, 0.0], [-5.5488, 5.5488, 0.0], [0.0, 0.0, 58.5218]], "boundary_z": 37.38, "held_atoms": [1, 2, 3, 5, 17, 18, 19, 21, 33, 34, 35, 36, 37, 38, 39, 40, 140, 141, 142, 148, 149, 150, 156, 157, 158, 164, 165, 166], "clean": ["Si -1.168 4.295 7.867", "Ge 1.553 7.168 7.828", "Si -0.082 8.240 9.183", "Si -1.411 6.861 10.554", "Ge -2.792 5.506 9.125", "Ge 1.311 9.671 10.528", "Si 5.502 5.513 11.938", "Si -1.378 9.678 13.321", "Ge -2.764 8.304 11.919", "Ge 1.336 1.368 13.312", "Si -0.050 2.745 14.710", "Si 4.167 6.909 16.096", "Ge 2.784 5.526 14.701", "Ge 1.335 4.140 16.093", "Si -0.050 5.525 17.485", "Ge 2.783 8.302 17.483", "Si -1.167 9.845 7.867", "Ge 1.554 1.619 7.828", "Si -0.081 2.692 9.183", "Si 4.139 6.861 10.554", "Ge 2.757 5.506 9.125", "Ge 1.312 4.122 10.528", "Si -0.046 5.514 11.938", "Si -1.378 4.130 13.321", "Ge 2.785 8.304 11.919", "Ge 1.336 6.917 13.312", "Si -0.050 8.294 14.710", "Si -1.382 6.909 16.096", "Ge -2.765 5.526 14.701", "Ge 1.335 9.689 16.093", "Si 5.499 5.525 17.485", "Ge -2.765 8.302 17.483", "H -0.083 5.286 7.658", "H -1.570 3.881 6.498", "H 1.099 6.715 6.441", "H 2.569 8.284 7.572", "H -1.569 9.432 6.498", "H -0.082 10.836 7.658", "H 2.572 2.734 7.573", "H 1.099 1.168 6.441", "Si -1.381 4.140 18.874", "Ge 1.334 6.916 18.873", "Si -0.050 8.304 20.263", "Si -1.382 6.918 21.651", "Ge -2.766 5.530 20.262", "Ge 1.334 9.693 21.653", "Si 5.498 5.534 23.042", "Si -1.382 9.697 24.431", "Ge -2.765 8.307 23.041", "Ge 1.333 1.373 24.431", "Si -0.049 2.764 25.820", "Si 4.166 6.925 27.204", "Ge 2.780 5.534 25.820", "Ge 1.334 4.151 27.216", "Si -0.056 5.545 28.598", "Ge -2.761 2.760 28.600", "Si -1.381 9.689 18.874", "Ge 1.334 1.367 18.873", "Si -0.050 2.755 20.263", "Si 4.167 6.918 21.652", "Ge 2.783 5.530 20.262", "Ge 1.334 4.145 21.653", "Si -0.051 5.534 23.042", "Si -1.382 4.148 24.431", "Ge 2.784 8.307 23.041", "Ge 1.333 6.922 24.431", "Si -0.049 8.313 25.820", "Si -1.383 6.925 27.204", "Ge -2.768 5.534 25.820", "Ge 1.334 9.699 27.216", "Si 5.493 5.545 28.598", "Ge -2.761 8.309 28.600", "Si -1.382 4.156 29.988", "Ge 1.332 6.929 29.989", "Si -0.039 8.332 31.377", "Si -1.385 6.933 32.724", "Ge -2.782 5.529 31.378", "Ge 1.334 9.704 32.811", "Si 5.463 5.586 34.149", "Si 4.172 4.173 35.545", "Ge -2.724 8.289 34.161", "Ge 1.326 1.393 35.547", "Si 0.040 2.882 36.912", "Ge 2.626 5.392 36.900", "Si -3.279 5.077 39.275", "Si 5.376 5.679 39.401", "Co 1.346 6.929 40.480", "Si 2.763 8.290 41.833", "Si -0.056 8.303 41.805", "Co 1.348 4.157 43.040", "Si 2.729 5.538 44.360", "Si -0.033 5.538 44.366", "Si 0.428 8.790 39.238", "Si -2.690 8.188 39.405", "Co -1.428 4.158 40.479", "Si -0.069 5.572 41.832", "Si -2.796 5.562 41.812", "Co 4.122 6.932 43.100", "Si -0.033 2.777 44.358", "Si 2.729 8.325 44.367", "Si -1.434 6.941 37.823", "Si -1.382 9.705 29.988", "Ge 1.332 1.381 29.989", "Si -0.039 2.783 31.377", "Si -1.385 1.384 32.724", "Ge 2.767 5.529 31.377", "Ge 1.334 4.155 32.811", "Si -0.085 5.586 34.149", "Si -1.376 4.173 35.545", "Ge -2.724 2.740 34.161", "Ge 1.327 6.942 35.547", "Si 0.040 8.430 36.912", "Ge -2.923 5.392 36.900", "Si 2.270 5.076 39.275", "Si -0.173 5.679 39.401", "Co 1.346 1.380 40.480", "Si -2.786 8.290 41.833", "Si -0.056 2.754 41.805", "Co 1.348 9.706 43.040", "Si -2.820 5.538 44.360", "Si 5.515 5.538 44.366", "Si 0.428 3.241 39.238", "Si 2.859 8.188 39.405", "Co 4.121 4.158 40.479", "Si 5.480 5.572 41.832", "Si 2.753 5.562 41.812", "Co -1.427 6.932 43.100", "Si -0.033 8.325 44.358", "Si 2.729 2.776 44.367", "Si 4.115 6.941 37.823", "Co -1.427 4.157 45.639", "Co 1.348 1.383 45.639", "Co 1.348 6.932 45.639", "Co 4.122 4.157 45.639", "Si -0.037 5.542 46.917", "Si -2.815 5.543 46.927", "Co 4.122 6.932 48.193", "Si -0.040 2.770 49.479", "Si 2.735 8.318 49.486", "Co 4.122 4.157 50.751", "Si 5.509 5.544 52.022", "Si 2.734 5.544 52.022", "Si 2.732 2.773 46.917", "Si -0.038 2.771 46.927", "Co 1.347 9.706 48.196", "Si -2.814 5.545 49.479", "Si 5.508 5.545 49.486", "Co 1.347 6.932 50.751", "Si 2.735 8.318 52.022", "Si -0.041 8.318 52.022", "Si 2.732 8.321 46.917", "Si -0.038 8.320 46.927", "Co 1.347 4.157 48.196", "Si 2.735 5.545 49.479", "Si -0.041 5.545 49.486", "Co 1.347 1.383 50.751", "Si 2.735 2.769 52.022", "Si -0.041 2.770 52.022", "Si 5.511 5.542 46.917", "Si 2.733 5.543 46.927", "Co -1.427 6.932 48.193", "Si -0.040 8.319 49.479", "Si 2.735 2.769 49.486", "Co -1.427 4.157 50.751", "Si -0.040 5.544 52.022", "Si -2.815 5.544 52.022"], "doped": ["Si -1.168 4.295 7.823", "Ge 1.553 7.168 7.784", "Si -0.082 8.240 9.139", "Si -1.411 6.860 10.510", "Ge -2.792 5.506 9.081", "Ge 1.311 9.670 10.484", "Si 5.502 5.512 11.894", "Si -1.379 9.676 13.277", "Ge -2.765 8.303 11.875", "Ge 1.335 1.366 13.268", "Si -0.051 2.742 14.666", "Si 4.166 6.906 16.054", "Ge 2.782 5.523 14.658", "Ge 1.333 4.137 16.049", "Si -0.052 5.521 17.442", "Ge 2.781 8.298 17.440", "Si -1.167 9.845 7.824", "Ge 1.554 1.619 7.784", "Si -0.081 2.692 9.139", "Si 4.139 6.860 10.510", "Ge 2.757 5.507 9.081", "Ge 1.312 4.122 10.485", "Si -0.047 5.512 11.894", "Si -1.380 4.127 13.278", "Ge 2.784 8.303 11.875", "Ge 1.336 6.915 13.268", "Si -0.051 8.291 14.666", "Si -1.383 6.906 16.053", "Ge -2.767 5.523 14.658", "Ge 1.333 9.685 16.050", "Si 5.497 5.521 17.443", "Ge -2.767 8.298 17.439", "H -0.083 5.286 7.614", "H -1.570 3.881 6.455", "H 1.099 6.715 6.397", "H 2.569 8.284 7.528", "H -1.569 9.432 6.455", "H -0.082 10.836 7.615", "H 2.572 2.734 7.529", "H 1.099 1.168 6.398", "Si -1.384 4.136 18.831", "Ge 1.331 6.912 18.830", "Si -0.053 8.299 20.221", "Si -1.385 6.913 21.611", "Ge -2.768 5.526 20.220", "Ge 1.331 9.689 21.610", "Si 5.494 5.529 22.998", "Si -1.385 9.693 24.389", "Ge -2.768 8.301 23.002", "Ge 1.328 1.367 24.390", "Si -0.054 2.758 25.780", "Si 4.162 6.920 27.167", "Ge 2.778 5.531 25.779", "Ge 1.330 4.146 27.173", "Si -0.062 5.543 28.550", "Ge -2.764 2.753 28.568", "Si -1.384 9.684 18.831", "Ge 1.332 1.363 18.830", "Si -0.052 2.751 20.221", "Si 4.164 6.913 21.608", "Ge 2.779 5.525 20.220", "Ge 1.331 4.139 21.612", "Si -0.054 5.529 23.002", "Si -1.387 4.141 24.390", "Ge 2.781 8.302 22.998", "Ge 1.332 6.918 24.389", "Si -0.050 8.310 25.778", "Si -1.386 6.920 27.154", "Ge -2.775 5.526 25.779", "Ge 1.329 9.693 27.183", "Si 5.487 5.541 28.566", "Ge -2.762 8.302 28.551", "Si -1.382 4.158 29.947", "Ge 1.320 6.919 29.950", "Si -0.047 8.324 31.341", "Si -1.391 6.929 32.696", "Ge -2.784 5.528 31.340", "Ge 1.330 9.699 32.767", "Si 5.444 5.599 34.076", "Si 4.203 4.180 35.505", "Ge -2.718 8.269 34.162", "Ge 1.316 1.349 35.520", "Si 0.025 2.870 36.871", "Ge 2.634 5.397 36.859", "Si -3.227 5.130 39.261", "Si 5.394 5.666 39.380", "Co 1.327 6.933 40.450", "Si 2.760 8.298 41.821", "Si -0.060 8.301 41.812", "Co 1.350 4.159 43.046", "Si 2.736 5.545 44.359", "Si -0.032 5.540 44.373", "Si 0.385 8.751 39.245", "Si -2.732 8.239 39.422", "Co -1.422 4.181 40.448", "Si -0.065 5.571 41.853", "Si -2.792 5.567 41.815", "Co 4.125 6.935 43.069", "Si -0.036 2.774 44.357", "Si 2.733 8.324 44.359", "Te -1.444 6.932 37.509", "Si -1.393 9.694 29.949", "Ge 1.335 1.380 29.947", "Si -0.030 2.790 31.333", "Si -1.389 1.376 32.636", "Ge 2.743 5.507 31.338", "Ge 1.324 4.146 32.816", "Si -0.112 5.589 34.149", "Si -1.426 4.162 35.520", "Ge -2.708 2.719 34.084", "Ge 1.333 6.966 35.503", "Si 0.398 8.778 36.829", "Ge -3.348 4.957 36.802", "Si 2.298 5.106 39.250", "Si -0.121 5.633 39.417", "Co 1.369 1.385 40.448", "Si -2.788 8.294 41.855", "Si -0.049 2.762 41.798", "Co 1.350 9.708 43.030", "Si -2.822 5.537 44.362", "Si 5.514 5.543 44.358", "Si 0.407 3.219 39.208", "Si 2.846 8.209 39.386", "Co 4.122 4.142 40.451", "Si 5.488 5.569 41.819", "Si 2.749 5.561 41.808", "Co -1.425 6.933 43.101", "Si -0.029 8.330 44.361", "Si 2.730 2.778 44.374", "Si 4.111 6.940 37.818", "Co -1.427 4.156 45.636", "Co 1.346 1.383 45.636", "Co 1.352 6.935 45.636", "Co 4.126 4.162 45.636", "Si -0.037 5.545 46.918", "Si -2.814 5.544 46.922", "Co 4.122 6.932 48.193", "Si -0.040 2.770 49.478", "Si 2.736 8.318 49.485", "Co 4.122 4.157 50.751", "Si 5.509 5.544 52.022", "Si 2.734 5.544 52.022", "Si 2.735 2.773 46.918", "Si -0.041 2.769 46.921", "Co 1.348 9.707 48.195", "Si -2.813 5.546 49.478", "Si 5.508 5.546 49.485", "Co 1.347 6.932 50.751", "Si 2.735 8.318 52.022", "Si -0.041 8.318 52.022", "Si 2.736 8.320 46.917", "Si -0.038 8.321 46.921", "Co 1.348 4.158 48.192", "Si 2.736 5.546 49.478", "Si -0.040 5.545 49.485", "Co 1.347 1.383 50.751", "Si 2.735 2.769 52.022", "Si -0.041 2.770 52.022", "Si 5.510 5.547 46.917", "Si 2.737 5.547 46.921", "Co -1.426 6.932 48.192", "Si -0.039 8.319 49.478", "Si 2.735 2.770 49.485", "Co -1.427 4.157 50.751", "Si -0.040 5.544 52.022", "Si -2.815 5.544 52.022"]}, "notes_on_the_results": {"warnings": ["On some of the other sites r²SCAN's Fermi level reaches a band edge, which limits their shifts.", "On one or more of the main sites, an atom beside Te bonds to one beside its copy in the next cell. A lone dopant may not be able to take that form, so any values at the lower density are the better guide.", "The cell is so narrow that on a main site, in r²SCAN, Te presses one of its neighbours to 2.50 Å from one of its copy's, against 3.60 Å in the clean cell. So the results may be far from a lone dopant's.", "In r²SCAN the segregation energy from Si₀.₅Ge₀.₅ changes by −0.18 eV at the lower density, so the main value isn't a lone dopant's.", "In r²SCAN the segregation energy from CoSi₂ changes by +0.27 eV at the lower density, so the main value isn't a lone dopant's."]}, "run_times": ["r²SCAN relaxation in our DFT code, 42 runs (166 atoms): 219 to 909 s each on 16 vCPUs (AMD EPYC).", "search of the dopant's sites with the learned potential PET-MAD (166 atoms): 446 s on 16 vCPUs (Intel Xeon).", "r²SCAN single point in our DFT code, 27 runs (2 to 166 atoms): 5 to 678 s each on 16 vCPUs (AMD EPYC).", "HSE06 single point in our DFT code, 10 runs (166 atoms): 168 to 550 s each on 32 vCPUs (AMD EPYC).", "r²SCAN relaxation in our DFT code, 5 runs (332 atoms): 211 to 671 s each on 32 vCPUs (AMD EPYC).", "r²SCAN single point in our DFT code, 4 runs (332 atoms): 198 to 534 s each on 32 vCPUs (AMD EPYC).", "r²SCAN band edges of a bulk crystal in our DFT code, 2 runs (4 atoms): 8 to 9 s each on 16 vCPUs (AMD EPYC).", "HSE06 band edges of a bulk crystal in our DFT code (4 atoms): 20 s on 16 vCPUs (AMD EPYC)."]}